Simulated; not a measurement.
{"formula": "Ba6PdN", "space_group": "C2/m", "property": "one free layer's structure and bands, and the energy to peel it off the crystal", "method": {"name": "r²SCAN+rVV10", "program": "dft", "known_error": "Layers with moments or a Hubbard U are all but untested against measurement, and in our tests of r²SCAN+rVV10 on others its exfoliation energies lay within the wide scatter of measurements for three crystals and 35% under the one measurement for a fourth, and of gapless layers only graphene has been compared, whose work function it put 0.3 eV too low."}, "notes": ["The layer's values leave out spin–orbit coupling.", "The free layer keeps the order of spins that it has within the crystal, and no other was tried.", "r²SCAN can give a metal moments that the real one lacks, so the layer's may be false, and so may the bands that it has with them.", "The layer was relaxed with about 14 Å of vacuum between its images, keeping its symmetry, and wasn't tested for distortions or unstable vibrations.", "The space group and the ground state are the bulk crystal's, as are the sizes of the errors in the later notes, though their warnings about the method hold for the layer too.", "The remaining notes are on the crystal's structure and ground state.", "r²SCAN+rVV10 can give a metal moments that are too large, or that the real one lacks, and can choose the wrong order."], "caution": "Some of these results are doubtful; see the notes after them.", "values": {"exfoliation_energy_meV_per_Å2": null, "layer_band_gap_eV": null, "layer_spacing_in_the_crystal_Å": 6.71, "shortest_contact_between_layers_Å": 4.63}, "structure": {"free_layer": {"layer_group_in_its_standard_setting": "p112/m", "cell": {"a": 7.35, "b": 7.449, "gamma": 107.1}, "columns": ["element", "x", "y", "height_Å"], "atoms": [["Ba", 0.2726, 0.2846, -1.933], ["Ba", 0.7274, 0.7154, -1.933], ["Ba", 0.2712, 0.7451, 0.0], ["Ba", 0.7288, 0.2549, 0.0], ["Ba", 0.2726, 0.2846, 1.933], ["Ba", 0.7274, 0.7154, 1.933], ["Pd", 0.0, 0.0, 0.0], ["N", 0.5, 0.5, 0.0]], "relaxed_in": "r²SCAN+rVV10"}, "bulk_crystal": {"cell": {"a": 7.7, "b": 13.415, "c": 7.391, "beta": 109.06}, "sites": [["Ba", "4i", 0.2561, 0, 0.7091], ["Ba", "8j", 0.2085, 0.356, 0.7424], ["Pd", "2a", 0, 0, 0], ["N", "2d", 0, 0.5, 0.5]], "relaxed_in": "r²SCAN+rVV10", "starting_structure": "a calculated one from the Alexandria database"}}, "ground_state": {"method": "r²SCAN+rVV10", "program": "dft", "energy_above_hull_meV_per_atom": 50, "magnetic_order": "ferromagnetic", "kind_of_order_is_decided_in_this_method": false}, "notes_on_the_results": {"notes": ["Those differ slightly, which adds to the error of any difference between the runs, and can by itself fail a check.", "The state of the free layer is in doubt, since its electrons didn't keep to one state as it relaxed. So the relaxed layer's figures are unreliable, and none is given as a value. Its structure is given as its runs left it.", "The shortest contact between the crystal's layers is Ba–Ba, which may be partly a chemical bond, unlike those in the van der Waals crystals of our tests.", "The remaining notes are on the crystal's structure and ground state.", "The magnetic order is undecided, since no order with opposed spins was tried."]}, "run_times": {"this_property": ["r²SCAN+rVV10 single point, 6 runs (8 atoms, 640 k-points, spin-polarised): 2.6 to 5.1 min each on 16 vCPUs (AMD EPYC), summing to 20 min.", "r²SCAN+rVV10 single point, 3 runs (8 atoms, 64 k-points, spin-polarised, cell with vacuum): 2.4 to 9.4 min each on 16 vCPUs (AMD EPYC), summing to 21 min.", "r²SCAN+rVV10 relaxation in a fixed cell, 4 runs (8 atoms, 64 k-points, spin-polarised, cell with vacuum): from 46 s (2 steps) to 63 s (5 steps) on 16 vCPUs (AMD EPYC), summing to 3.5 min.", "r²SCAN+rVV10 relaxation in a fixed cell, 3 runs (8 atoms, 64 k-points, spin-polarised, cell with vacuum): from 5.0 min (4 steps) to 8.0 min (7 steps) on 16 vCPUs (AMD EPYC), summing to 20 min.", "r²SCAN+rVV10 relaxation in a fixed cell, 9 runs (8 atoms, 64 k-points, spin-polarised, cell with vacuum): from 4.1 min (2 steps) to 12 min (6 steps) on 32 vCPUs (AMD EPYC), summing to 79 min.", "r²SCAN+rVV10 single point with band energies (8 atoms, 64 k-points, bands at 108 k-points, spin-polarised, cell with vacuum): 3.8 min on 16 vCPUs (AMD EPYC).", "Together these used 60 vCPU-hours."]}}